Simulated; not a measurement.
{"molecule": "SnH3(SiH3)", "what": "The cross section and rate for the ionisation of trihydrido(silyl)tin by electrons, with its polarisability, in the gas", "formula": "H6SiSn", "ligands": {"SiH3": "silyl"}, "about": "Each species is calculated as one molecule in vacuum, in its lowest form found. Molecules are chosen to fill series, and some have never been made.", "series": ["The ions of MH3(SiH3), in the gas", "The ions of SnH3X, in the gas", "The ions of SnHₙ(SiH3), in the gas", "The ions of SnH₄₋ₙ(SiH3)ₙ, in the gas"], "method": {"structure": "The lowest form found of the neutral, a singlet, from starts that the learned potential OrbMol-v2 proposed. It was relaxed in ωB97X-D3(BJ), in PySCF.", "cross_section": "The binary-encounter-Bethe (BEB) model of Kim and Rudd (Phys. Rev. A 50, 3954), a formula with no fitted constant, on the binding and kinetic energies of Hartree–Fock orbitals from PySCF 2.15.1. Those are in def2-TZVP. The level with the largest share (94%) of the orbital that ωB97X-D3(BJ)'s ion lacks is moved to ωB97M-V's vertical ionisation energy, as is any that lies above that, and the others keep Hartree–Fock's energies, which are often too deep. The rates depend strongly on those levels, so they're rougher than the peak. It's the total over all the ions that a collision gives, but leaves out excitation followed by autoionisation. Orbitals of like energies are listed together. Atoms beyond Ne have that basis uncontracted, and SBKJC core potentials, after Huo and Kim (Chem. Phys. Lett. 319, 576). Ionisation from those cores is left out.", "on_G₀W₀'s_levels": "The same sum, on ωB97X-D3(BJ)'s orbitals in that basis, with their binding energies from PySCF's G₀W₀ (density-fitted, by analytic continuation), and with no level moved. Each estimates a band of the photoelectron spectrum, without spin–orbit coupling, though beyond about 20 eV a real band often breaks up into satellites. Levels that DFT puts deeper than 40 eV only keep DFT's energies, and are marked so. A level's make-up is Löwdin's, in the free atoms' orbitals.", "dipole_and_polarisability": "ωB97M-V without its VV10 term, in PySCF, with all electrons in x2c-TZVPPall and diffuse functions. The polarisability is the electronic part alone, from the dipole in small static fields."}, "checks_against_measurements": ["On 13 measured peak cross sections of main-group molecules (etchants, CO2 and halides of Si, Ga, Ge and Sn), BEB on Hartree–Fock's levels is off by a mean of 1.54 Å² (20.6%), and it misses the limits that were set beforehand (20% in values, 50% in their differences, and 85% of those with the right sign). Its mean signed error is -9.8%, and its largest is 3.71 Å². Its differences between related molecules are 38% off, and 10 of the 11 that are clearly not zero have the right sign. On those 13, BEB on G₀W₀'s levels is off by 22.7%, and misses the limits too. On 7 more (alcohols, oxides of nitrogen and C2H2), which are too few to judge, the two are off by 12.5% and 20.6%, or 16.1% and 19.5% with a rough value for SiMe4.", "The rates, and the cross sections away from the peak, aren't checked.", "On 240 measured photoelectron bands up to 20 eV, of 50 small closed-shell molecules with no metal (matched in order), G₀W₀ is off by a mean of 0.24 eV (1.6%) and at most 1.0 eV, which passes the limit of 3% that was set beforehand. On 58 measured first bands of closed shells, many with heavy atoms, G₀W₀ is off by a mean of 0.15 eV (1.3%) and at most 0.5 eV, which passes the limit of 3% that was set beforehand. Radicals' aren't checked.", "On 16 measured polarisabilities (of hydrides, halides, three metallocenes and OsO4), ωB97M-V is off by a mean of 0.31 Å³ (3.6%), which passes the limit of 6% that was set beforehand, as do its trends. It had no case like this one, so this counts as unchecked."], "vertical_ionisation_energy_eV": {"ωB97M-V": 10.13, "PBE0-D3(BJ)": 10.01, "r²SCAN-D4": 9.96, "B2GP-PLYP-D3(BJ)": 10.07, "CCSD(T)": 10.16}, "Hartree–Fock_orbitals_[binding_eV,kinetic_eV,electrons]": [[10.5, 12.2, 2, "moved to the ionisation energy"], [12.1, 12.6, 4], [13.4, 14.0, 4], [17.7, 9.1, 2], [20.1, 7.6, 2]], "BEB_cross_section_Å²": {"12 eV": 0.385, "15 eV": 1.96, "20 eV": 4.58, "30 eV": 7.88, "50 eV": 9.67, "70 eV": 9.57, "100 eV": 8.76, "200 eV": 6.35, "500 eV": 3.47, "1000 eV": 2.04}, "its_peak": {"eV": 56, "Å²": 9.73}, "BEB_rate_coefficient_for_Maxwellian_electrons_m³_per_s": {"kT = 2 eV": {"value": 2.9e-16, "with_the_methods'_highest_and_lowest_ionisation_energies": [2.8e-16, 3.1e-16]}, "kT = 3 eV": {"value": 2.5e-15, "with_the_methods'_highest_and_lowest_ionisation_energies": [2.4e-15, 2.6e-15]}, "kT = 5 eV": {"value": 1.6e-14, "with_the_methods'_highest_and_lowest_ionisation_energies": [1.6e-14, 1.6e-14]}, "kT = 10 eV": {"value": 7.9e-14, "with_the_methods'_highest_and_lowest_ionisation_energies": [7.9e-14, 8e-14]}}, "on_G₀W₀'s_levels": {"G₀W₀_levels_[binding_eV,kinetic_eV,electrons,make-up]": [[10.3, 12.2, 2, "39% Si 3p, 31% Sn 5p"], [11.7, 13.0, 4, "64% H 1s, 31% Sn 5p"], [12.9, 13.8, 4, "55% H 1s, 36% Si 3p"], [16.6, 9.3, 2, "45% H 1s, 33% Sn 5s"], [18.4, 7.3, 2, "41% Si 3s, 35% H 1s"]], "BEB_cross_section_Å²": {"12 eV": 0.409, "15 eV": 2.21, "20 eV": 5.08, "30 eV": 8.52, "50 eV": 10.3, "70 eV": 10.1, "100 eV": 9.24, "200 eV": 6.66, "500 eV": 3.62, "1000 eV": 2.13}, "its_peak": {"eV": 56, "Å²": 10.3}, "BEB_rate_coefficient_for_Maxwellian_electrons_m³_per_s": {"kT = 2 eV": 3.1e-16, "kT = 3 eV": 2.7e-15, "kT = 5 eV": 1.8e-14, "kT = 10 eV": 8.5e-14}, "agreement": "Its first level, at 10.34 eV, is 2% above ωB97M-V's vertical ionisation energy without its spin–orbit shift. Its peak is 6% above that on Hartree–Fock's levels, and its rate at kT = 3 eV is 9% above theirs."}, "in_ωB97M-V": {"dipole_moment_D": 0.28, "mean_polarisability_Å³": 11.2}, "atoms_in_ωB97X-D3(BJ)_Å": "Sn 0.000 0.000 0.000; H -0.599 1.437 -0.689; H 0.341 0.303 1.640; H 1.462 -0.390 -0.780; Si -1.680 -1.881 -0.239; H -1.142 -3.126 0.362; H -2.946 -1.527 0.449; H -1.969 -2.129 -1.673", "run_times": ["ωB97X-D3(BJ) relaxations of a neutral species, with its vibrations, and its single points in four functionals and with spin–orbit coupling, and its ions at that structure, its Hartree–Fock orbitals and its dipole in small fields, in PySCF (8 atoms): 187 s on 4 vCPUs (AMD EPYC).", "ωB97X-D3(BJ) single points of a neutral and its cation, with the neutral's Hartree–Fock orbitals and G0W0 levels, in PySCF (8 atoms): 34 s on 4 vCPUs (Intel Xeon)."]}